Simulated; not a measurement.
{"reaction": "Ni(CO)3(CNMe) → Ni(CO)3 + CNMe", "what": "Loss of CNMe from tricarbonyl(methyl isocyanide)nickel as a neutral molecule, in the gas", "ligands": {"CO": "carbonyl", "CNMe": "methyl isocyanide"}, "about": "Each species is calculated as one uncharged molecule in vacuum, in its lowest form found, whatever its form in a real solid, liquid or vapour. Molecules are chosen to fill series, and some have never been made.", "series": ["Loss of L from Ni(CO)3L as a neutral molecule, in the gas"], "method": {"program": "The DFT code, in Gaussian basis sets, with all electrons and scalar relativity (X2C).", "structures": "Shapes, conformers and spins were searched with the learned potential OrbMol-v2. The lowest few of each spin were then relaxed in PBE0-D3(BJ), which also gave the harmonic vibrations. That used x2c-TZVPPall on C and H, and the energies' basis on other atoms.", "energies": "Single points on those structures, each with a search for lower electronic states, in x2c-TZVPPall (quadruple zeta from K on) with added diffuse functions, and with no counterpoise correction. Open shells are unrestricted, and so is a singlet where that lowers it. Each species has the spin that is lowest in ωB97M-V, which is the main method. ωB97M(2) is a double hybrid.", "CCSD(T)": "On restricted Hartree–Fock orbitals, in x2c-TZVPPall, plus MP2's change on going to x2c-QZVPPall with added diffuse functions. Hf to Hg instead have cc-pwCVTZ-PP and cc-pwCVQZ-PP, with core potentials. The valence is correlated, with any shells just under it, and the rest is frozen. It isn't extrapolated to a complete basis.", "thermal_terms": "An ideal gas at 1 bar, of rigid rotors with PBE0-D3(BJ)'s unscaled harmonic vibrations. The entropy of modes under about 100 cm⁻¹ is damped by Grimme's formula. Only one conformer counts, so entropies and free energies of floppy molecules are rough. All the methods share these terms, and the spin–orbit shift.", "charges_and_bond_orders": "Intrinsic charges and spin populations come from the DFT code's own form of intrinsic atomic orbitals, and bond orders are Wiberg–Mayer indices in similar orbitals.", "spin_orbit_coupling": "Only degenerate radicals' first-order lowering is counted, from their PBE0 orbitals, or for a free atom from the DFT code's built-in PBE atom."}, "check_against_measurements": "On 25 measured binding enthalpies of neutral ligands (mostly CO on transition metals, and amines and ethers on group 13), ωB97M-V is off by a mean of 13 kJ/mol (12%), and misses the marks that were set beforehand. Its changes between like molecules are 52% off, and 23 of the 27 clear ones have the right sign. The other methods' mean errors are PBE0-D3(BJ) 14% (a miss), r²SCAN-D4 17% (a miss), ωB97M(2) 27% (a miss), CCSD(T) 9.9% on 18. CCSD(T)'s leaves out 2 cases with a free Cu atom or opposed spins, withheld by a rule made after this check showed that such values can be far off.", "check_of_the_search": "Of 139 random reactions that were searched again, with 2.5 times the effort and other random starts, 0 of 263 species and 2 of 32 saddles came out over 4 kJ/mol lower. The largest fall in a barrier was 41 kJ/mol (13%). The reaction enthalpies moved by a mean of 0.1 kJ/mol (0.04%). That leaves out 1 whose repeat hadn't ended.", "doubts": ["Some of these results are doubtful; see the notes after them."], "products_less_reactants": {"enthalpy_at_298_K_kJ_per_mol": {"ωB97M-V": 106.3, "PBE0-D3(BJ)": 123.1, "r²SCAN-D4": 147.2, "ωB97M(2)": 174.5, "CCSD(T)": 140.3}, "agreement": "The 5 values agree on its sign. They span 68 kJ/mol, or 64% of ωB97M-V's.", "its_parts_kJ_per_mol": {"ωB97M-V electronic energy": 113.4, "spin–orbit shift": 0.0, "PBE0-D3(BJ) zero-point energy": -7.1, "heating to 298 K": 0.0}, "PBE0-D3(BJ)_entropy_at_298_K_J_per_mol_K": 141, "ωB97M-V_Gibbs_energy_at_1_bar_kJ_per_mol": {"298 K": 64, "500 K": 33, "700 K": 2}, "D3(BJ)_dispersion's_part_of_PBE0's_value_kJ_per_mol": 8.6}, "the_broken_bond_in_PBE0-D3(BJ)": {"ligand": "CNMe", "distances_Å": {"Ni–C": 1.855}, "bond_order": 0.46, "relaxed_force_constant_N_per_m": 187, "ligand's_intrinsic_charge_e": -0.04, "ligand's_Bader_charge_e": 0.01, "electronic_energy_to_part_the_unrelaxed_fragments_kJ_per_mol": 170, "their_relaxation_afterwards_kJ_per_mol": {"the rest": -40, "the ligand": 0}}, "repeat_with_ωB97M-V's_structures": {"reaction": {"enthalpy_at_298_K_kJ_per_mol": {"ωB97M-V": 106.9, "PBE0-D3(BJ)": 122.6, "r²SCAN-D4": 146.3, "ωB97M(2)": 174.5}, "change_from_the_first_kJ_per_mol": {"ωB97M-V electronic energy": 0.5, "zero-point energy": 0.1}}}, "ceilings_on_the_rate": {"method": "A rough ceiling, as no path was searched: the equilibrium constant, times the rate at which the two products would rejoin if every collision of hard spheres 5 Å across did so, and at most kT/h. A barrier to rejoining, a change of spin or the need to line up makes the real rate lower, perhaps by powers of ten. It's the forward rate alone, in the high-pressure limit, so a small molecule at a reactor's pressure can be far slower, and a surface far faster. The rates aren't checked against measurements, and an error of 10 kJ/mol changes one 8-fold at 300 °C. The methods share their entropies, whose error can be tenfold too, and isn't in the spread.", "200 °C": {"log10_of_the_rate_per_s": {"ωB97M-V": 5.7, "PBE0-D3(BJ)": 3.9, "r²SCAN-D4": 1.2, "ωB97M(2)": -1.8, "CCSD(T)": 2.0}, "spread_across_methods_in_powers_of_ten": 7.5, "in_ωB97M-V": {"set_by": "the products' parting", "ΔH_kJ_per_mol": 104, "log10_of_the_prefactor_of_exp(−ΔH/RT)_per_s": 17.2}}, "300 °C": {"log10_of_the_rate_per_s": {"ωB97M-V": 7.8, "PBE0-D3(BJ)": 6.3, "r²SCAN-D4": 4.1, "ωB97M(2)": 1.6, "CCSD(T)": 4.7}, "spread_across_methods_in_powers_of_ten": 6.2, "in_ωB97M-V": {"set_by": "the products' parting", "ΔH_kJ_per_mol": 103, "log10_of_the_prefactor_of_exp(−ΔH/RT)_per_s": 17.2}}, "400 °C": {"log10_of_the_rate_per_s": {"ωB97M-V": 9.2, "PBE0-D3(BJ)": 7.9, "r²SCAN-D4": 6.1, "ωB97M(2)": 4.0, "CCSD(T)": 6.6}, "spread_across_methods_in_powers_of_ten": 5.3, "in_ωB97M-V": {"set_by": "the products' parting", "ΔH_kJ_per_mol": 101, "log10_of_the_prefactor_of_exp(−ΔH/RT)_per_s": 17.1}}}, "species": [{"species": "Ni(CO)3(CNMe)", "name": "tricarbonyl(methyl isocyanide)nickel", "formula": "C5H3NNiO3", "spin": "singlet", "starts_relaxed": {"by the learned potential": 32, "by DFT, until clearly higher": 1}, "in_PBE0-D3(BJ)": {"bonds_to_the_centre": [{"ligand": "CO", "count": 3, "distances_Å": {"Ni–C": 1.793}, "bond_order": 0.63, "relaxed_force_constant_N_per_m": 235, "ligand's_intrinsic_charge_e": -0.22}, {"ligand": "CNMe", "count": 1, "distances_Å": {"Ni–C": 1.855}, "bond_order": 0.46, "relaxed_force_constant_N_per_m": 187, "ligand's_intrinsic_charge_e": -0.04}], "angles_degrees": {"C–Ni–C": [108, 109, 110]}, "centre's_charge_e": {"intrinsic": 0.69, "Bader": 0.49}, "dipole_moment_D": 5.53, "highest_filled_level_eV": -6.82, "orbital_gap_eV": 6.3, "zero_point_energy_kJ_per_mol": 188.3, "entropy_at_298_K_J_per_mol_K": 461, "strongest_harmonic_infrared_bands_[cm⁻¹,km/mol]": [[458, 110], [1449, 34], [2117, 2250], [2171, 595], [2296, 573]], "atoms_Å": "Ni 0.000 0.000 0.000; C -1.646 0.690 0.170; O -2.689 1.129 0.277; C 0.970 0.323 1.473; O 1.584 0.530 2.407; C 0.816 0.675 -1.447; O 1.333 1.106 -2.363; C -0.151 -1.837 -0.213; N -0.246 -2.987 -0.346; C -0.362 -4.380 -0.507; H -1.271 -4.615 -1.060; H 0.499 -4.762 -1.056; H -0.404 -4.863 0.470"}}, {"species": "Ni(CO)3", "name": "tricarbonylnickel", "formula": "C3NiO3", "spin": "singlet", "starts_relaxed": {"by the learned potential": 16, "by DFT, until clearly higher": 3}, "in_PBE0-D3(BJ)": {"bonds_to_the_centre": [{"ligand": "CO", "count": 3, "distances_Å": {"Ni–C": 1.783}, "bond_order": 0.69, "relaxed_force_constant_N_per_m": 247, "ligand's_intrinsic_charge_e": -0.16}], "angles_degrees": {"C–Ni–C": [120]}, "centre's_charge_e": {"intrinsic": 0.48, "Bader": 0.46}, "dipole_moment_D": 0.0, "highest_filled_level_eV": -7.44, "orbital_gap_eV": 4.66, "zero_point_energy_kJ_per_mol": 62.2, "entropy_at_298_K_J_per_mol_K": 357, "strongest_harmonic_infrared_bands_[cm⁻¹,km/mol]": [[485, 182], [516, 21], [2128, 2682]], "atoms_Å": "Ni 0.000 0.000 0.000; C 0.819 -1.039 -1.196; O 1.339 -1.700 -1.957; C 0.043 1.773 -0.182; O 0.070 2.902 -0.297; C -0.860 -0.735 1.378; O -1.407 -1.203 2.255"}}, {"species": "CNMe", "name": "methyl isocyanide", "formula": "C2H3N", "smiles": "[C-]#[N+]C", "spin": "singlet"}], "notes_on_the_results": {"doubts": ["ωB97M-V's reaction energy is 34 kJ/mol below CCSD(T)'s 147 (both electronic), so the main value is unsure."]}, "run_times": ["search over shapes, conformers and spins, with the learned potential OrbMol-v2, 3 runs (6 to 13 atoms): 15 to 60 s each on 4 vCPUs (AMD EPYC).", "PBE0-D3(BJ) relaxations and vibrations, in the DFT code (13 atoms): 248 s on 8 vCPUs (AMD EPYC).", "single points in four functionals, with PBE0's charges and bond orders, in the DFT code, 2 runs (13 atoms): 95 to 103 s each on 8 vCPUs (AMD EPYC).", "PBE0-D3(BJ) relaxations and vibrations, in the DFT code, 2 runs (6 to 7 atoms): 20 to 258 s each on 4 vCPUs (AMD EPYC).", "single points in four functionals, with PBE0's charges and bond orders, in the DFT code, 4 runs (6 to 7 atoms): 32 to 88 s each on 4 vCPUs (AMD EPYC, Intel Xeon).", "CCSD(T) in a triple-zeta basis, and MP2 in a quadruple-zeta one, in the DFT code (13 atoms): 579 s on 16 vCPUs (AMD EPYC).", "CCSD(T) in a triple-zeta basis, and MP2 in a quadruple-zeta one, in the DFT code (7 atoms): 88 s on 8 vCPUs (AMD EPYC).", "CCSD(T) in a triple-zeta basis, and MP2 in a quadruple-zeta one, in the DFT code (6 atoms): 10 s on 4 vCPUs (AMD EPYC).", "PBE0-D3(BJ) single points of the two unrelaxed fragments, in the DFT code (7 atoms): 14 s on 4 vCPUs (AMD EPYC).", "ωB97M-V relaxation and vibrations, in the DFT code (13 atoms): 617 s on 16 vCPUs (Intel Xeon).", "ωB97M-V relaxation and vibrations, in the DFT code (7 atoms): 781 s on 8 vCPUs (Intel Xeon).", "ωB97M-V relaxation and vibrations, in the DFT code (6 atoms): 54 s on 4 vCPUs (Intel Xeon)."]}